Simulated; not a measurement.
{"formula": "Sr2PdGa", "space_group": "R3m", "property": "Bader charges", "method": {"name": "r²SCAN+rVV10, with Bader's analysis of the density", "program": "our DFT code", "known_error": "In our tests on over 100 crystals, our DFT code's and VASP's mean charges of an element differed by 0.01 e in the median, and by about 0.3 e at most, in perchlorates, where our DFT code's match a calculation with all the electrons."}, "notes": ["A Bader charge is not an oxidation state: in a salt it's usually smaller, and in an alloy it also counts how the atoms share the space.", "Our own script averages the atoms' charges, and gives any maximum of the density on a bond between two like atoms of a non-metal or metalloid to those atoms.", "Electrons between the atoms, as in an electride, count as an atom's unless the density has a maximum there."], "caution": "The crystal's structure or ground state is in some doubt; see the notes after the results.", "structure": {"cell": {"a": 4.409, "c": 23.736}, "sites": [["Sr", "3a", 0, 0, 0], ["Sr", "3a", 0, 0, 0.1726], ["Pd", "3a", 0, 0, 0.4183], ["Ga", "3a", 0, 0, 0.7533]], "relaxed_in": "r²SCAN+rVV10", "starting_structure": "a calculated one from the Alexandria database"}, "values": {"mean_charges_e": {"Sr": 1.01, "Pd": -1.4, "Ga": -0.63}, "mean_basin_volumes_Å3": {"Sr": 34.3, "Pd": 33.3, "Ga": 31.3}}, "ground_state": {"method": "r²SCAN+rVV10", "program": "our DFT code", "energy_above_hull_meV_per_atom": 24, "magnetic_order": "none"}, "notes_on_the_results": {"notes": ["The remaining notes are on the crystal's structure and ground state.", "No moments are counted, by the atomic spheres and the net moment, but the run that gives the ground state's energy is spin-polarised, which the real crystal may not be. Its spin density's absolute value adds up to 0.14 μB per atom. Other results here may be for a state without spin."]}, "run_times": {"this_property": ["Our DFT code, r²SCAN+rVV10 single point with Bader charges, 2 runs (4 atoms, 1,728 k-points, spin-polarised): 99 s to 1.9 min each on 16 vCPUs (AMD EPYC)."]}}